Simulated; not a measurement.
{"material": "Re(0001) on Ca-ended CaSnO₃(010) (orthorhombic perovskite structure)", "family": "metal films on oxides and halides", "design": {"metal": "Re(0001)", "substrate": "CaSnO3(010):Ca"}, "interface": "Re(0001) on Ca-ended CaSnO₃(010) (orthorhombic perovskite structure)", "metal_structure": "hcp", "model": "A clean film on a clean face, at 0 K. It is strained to a common cell with at least six of its atoms to a layer, and never to a smaller one or a multiple of that, even where the two lattices match, so it usually meets the face at many different sites. The work of adhesion is the work to part them, or twice the metal's surface energy if that is less. The contact angle follows from it by the Young–Dupré equation.", "method": "r²SCAN+rVV10 with PAW at 450 eV, in the DFT code. The learned potential PET-MAD searched for the face's reconstruction and the film's placing, and DFT relaxed the lowest that it found, with the ceramic's lower half held and the film's outer layers rigid. There is no dipole correction. Each material's crystal and surface energy, and an insulator's band edges, were calculated once beforehand, and aren't among this design's timed runs.", "check_against_measurements": {"summary": "The work of adhesion was compared with published wetting, mostly read at second hand (Harding 1970, Ogino 1973, Li 1992, Gladkikh 2015, and others). Nearly all is of liquid drops, whose works were divided by 0.78, the median ratio of the liquids' measured tensions to the calculated surface energies. On 46 pairs, changes were 0.73 J/m² off, against 0.84 for predicting none, but changes of substrate alone were no better than predicting none, and Fe, Co and Ni on silica came out about 1 J/m² too low. So the least change is supported only for a change of metal. A single contact angle, fitted to all pairs, does better, at 0.60. Pairs that reacted in the laboratory were left out, though some are allowed here, such as Ti on MgO. The angle was not scored, and the height and the barrier are unchecked. Three pairs that were found later, on Y₂O₃ and BaTiO₃, were missed by 0.4 to 0.6 J/m², and leave those figures nearly as they are. Only 16 of the listed crystals were compared, so the rest are unchecked, as are films of Sb, Bi and compounds.", "properties": {"work of adhesion": {"bar": "missed, with an error in a change of 0.73 J/m² where at most 0.45 was allowed, and 73% of signs right where 80% were needed", "least_change_taken_as_resolved": "0.8 J/m²"}}, "failed": {"a work of adhesion's change between two substrates": "an error in a change of 0.68 J/m², against a bar of 0.45 and 0.60 for predicting no change"}}, "warnings": ["This face's ending names its highest atoms, or an ionic crystal's highest cation, which needn't make up its whole outer plane.", "A barrier below about 1 eV may be no barrier at all, since r²SCAN's Fermi level stops near its own conduction edge, which lies up to 0.8 eV below HSE06's."], "work_of_adhesion_J_per_m2": 1.22, "work_to_part_J_per_m2": 1.22, "work_to_part_before_sides_relax_J_per_m2": 1.8, "work_to_part_by_PET_MAD_J_per_m2": 1.17, "given_back_as_sides_relax_J_per_m2": {"film": 0.44, "ceramic": 0.14}, "contact_angle_degrees": 128, "metal_surface_energy_J_per_m2": 3.21, "ceramic_surface_energy_mean_of_both_faces_J_per_m2": 1.57, "first_layer_above_highest_ceramic_atom_angstrom": 2.38, "first_layer_to_nearest_ceramic_atom": {"Re–Ca": {"least_angstrom": 2.85, "mean_angstrom": 3.14, "film_atoms": 14, "film_atoms_near_the_least": 7, "near_means_within_angstrom": 0.35}, "Re–O": {"least_angstrom": 2.08, "mean_angstrom": 2.96, "film_atoms": 14, "film_atoms_near_the_least": 4, "near_means_within_angstrom": 0.35}, "Re–Sn": {"least_angstrom": 4.13, "mean_angstrom": 4.68, "film_atoms": 14, "film_atoms_near_the_least": 4, "near_means_within_angstrom": 0.35}}, "in_the_top_angstrom_of_a_cell_of_the_bare_face": "2 O and 2 Ca", "area_angstrom2": 93.5, "film_principal_strains": [0.0524, -0.0326], "angle_as_laid_between_film_shortest_in_plane_bond_and_face_shortest_repeat_degrees": 0.0, "k_mesh": [5, 2, 1], "electron_barrier_with_HSE06_edges_eV": 0.37, "ceramic_HSE06_gap_on_its_mesh_eV": 4.28, "barrier_range_over_the_middle_atoms_eV": 0.49, "barrier_definition": "The bulk's HSE06 conduction edge, lined up on the electrostatic potential at the slab's middle atoms, less the slab's r²SCAN+rVV10 Fermi level. The range is the span of those atoms' line-ups. That span is between single sites of a thin, relaxed slab, and isn't the mean's error. In 173 test designs the innermost atoms alone moved the mean by at most about 0.25 eV.", "bulk_HSE06_and_r2SCAN_edges_seconds_on_16_CPUs": 194, "crystals": ["CaSnO₃ is indexed in Pnma, with a = 5.670 Å, b = 7.870 Å, c = 5.498 Å, as DFT relaxed it. It started from the Crystallography Open Database's entry 9015404, which PET-MAD relaxed first."], "structure_relaxed_by_PET_MAD": {"cell_angstrom": [[5.498, 0.0, 0.0], [0.0, 17.011, 0.0], [0.0, 0.0, 34.316]], "elements": ["Ca", "Ca", "Ca", "Ca", "Ca", "Ca", "O", "O", "O", "O", "O", "O", "O", "O", "O", "O", "O", "O", "Sn", "Sn", "Sn", "Sn", "Sn", "Sn", "O", "O", "O", "O", "O", "O", "Ca", "Ca", "Ca", "Ca", "Ca", "Ca", "O", "O", "O", "O", "O", "O", "O", "O", "O", "O", "O", "O", "Sn", "Sn", "Sn", "Sn", "Sn", "Sn", "O", "O", "O", "O", "O", "O", "Ca", "Ca", "Ca", "Ca", "Ca", "Ca", "O", "O", "O", "O", "O", "O", "O", "O", "O", "O", "O", "O", "Sn", "Sn", "Sn", "Sn", "Sn", "Sn", "O", "O", "O", "O", "O", "O", "Ca", "Ca", "Ca", "Ca", "Ca", "Ca", "O", "O", "O", "O", "O", "O", "O", "O", "O", "O", "O", "O", "Sn", "Sn", "Sn", "Sn", "Sn", "Sn", "O", "O", "O", "O", "O", "O", "Re", "Re", "Re", "Re", "Re", "Re", "Re", "Re", "Re", "Re", "Re", "Re", "Re", "Re", "Re", "Re", "Re", "Re", "Re", "Re", "Re", "Re", "Re", "Re", "Re", "Re", "Re", "Re", "Re", "Re", "Re", "Re", "Re", "Re", "Re", "Re", "Re", "Re", "Re", "Re", "Re", "Re", "Re", "Re", "Re", "Re", "Re", "Re", "Re", "Re", "Re", "Re", "Re", "Re", "Re", "Re"], "positions_angstrom": [[2.767, 16.767, 19.492], [2.811, 5.304, 19.522], [2.687, 11.084, 19.535], [5.476, 13.99, 19.577], [5.59, 2.541, 19.491], [5.45, 8.162, 19.579], [3.251, 14.536, 19.814], [3.341, 2.829, 19.764], [3.278, 8.829, 19.79], [4.778, 11.842, 19.813], [4.99, 0.233, 19.78], [5.054, 5.511, 19.833], [1.574, 12.594, 18.247], [1.632, 1.189, 18.146], [1.613, 6.855, 18.293], [1.124, 15.405, 18.193], [1.23, 4.012, 18.175], [1.018, 9.72, 18.254], [2.722, 14.207, 17.744], [2.79, 2.8, 17.684], [2.712, 8.547, 17.822], [0.017, 17.018, 17.691], [0.058, 5.638, 17.746], [-0.062, 11.41, 17.802], [3.801, 15.942, 17.378], [3.868, 4.527, 17.385], [3.762, 10.287, 17.374], [4.405, 13.134, 17.35], [4.484, 1.734, 17.333], [4.411, 7.35, 17.497], [2.78, 11.636, 15.697], [2.805, 0.263, 15.657], [2.844, 5.972, 15.732], [5.43, 14.447, 15.677], [5.464, 3.122, 15.652], [5.415, 8.822, 15.785], [2.188, 13.98, 15.776], [2.215, 2.598, 15.747], [2.197, 8.289, 15.841], [0.556, 16.778, 15.746], [0.58, 5.457, 15.786], [0.516, 11.156, 15.819], [4.389, 13.002, 14.226], [4.405, 1.66, 14.219], [4.399, 7.336, 14.288], [3.854, 15.83, 14.224], [3.862, 4.499, 14.251], [3.84, 10.167, 14.254], [-0.005, -0.021, 13.747], [-0.002, 5.669, 13.769], [-0.016, 11.32, 13.778], [2.752, 14.155, 13.757], [2.766, 2.822, 13.751], [2.754, 8.493, 13.786], [1.071, 15.276, 13.393], [1.068, 3.94, 13.414], [1.06, 9.6, 13.436], [1.677, 12.433, 13.42], [1.687, 1.101, 13.401], [1.694, 6.772, 13.419], [2.671, 16.704, 11.799], [2.671, 5.364, 11.799], [2.671, 11.034, 11.799], [0.078, 13.869, 11.799], [0.078, 2.528, 11.799], [0.078, 8.199, 11.799], [3.321, 14.394, 11.799], [3.321, 3.053, 11.799], [3.321, 8.724, 11.799], [4.925, 11.559, 11.799], [4.925, 0.218, 11.799], [4.925, 5.888, 11.799], [1.653, 12.484, 10.271], [1.653, 1.143, 10.271], [1.653, 6.813, 10.271], [1.094, 15.319, 10.271], [1.094, 3.978, 10.271], [1.094, 9.648, 10.271], [2.748, 14.166, 9.84], [2.748, 2.826, 9.84], [2.748, 8.496, 9.84], [5.497, 17.002, 9.84], [5.497, 5.661, 9.84], [5.497, 11.331, 9.84], [3.848, 15.848, 9.361], [3.848, 4.507, 9.361], [3.848, 10.178, 9.361], [4.397, 13.013, 9.36], [4.397, 1.672, 9.36], [4.397, 7.342, 9.36], [2.863, 11.629, 7.794], [2.863, 0.289, 7.794], [2.863, 5.959, 7.794], [5.381, 14.465, 7.794], [5.381, 3.124, 7.794], [5.381, 8.794, 7.794], [2.163, 13.961, 7.878], [2.163, 2.62, 7.878], [2.163, 8.29, 7.878], [0.584, 16.796, 7.878], [0.584, 5.455, 7.878], [0.584, 11.125, 7.878], [4.324, 12.947, 6.255], [4.324, 1.606, 6.255], [4.324, 7.276, 6.255], [3.92, 15.782, 6.255], [3.92, 4.441, 6.255], [3.92, 10.112, 6.255], [0.097, 0.029, 5.933], [0.097, 5.699, 5.933], [0.097, 11.37, 5.933], [2.649, 14.205, 5.933], [2.649, 2.864, 5.933], [2.649, 8.534, 5.933], [1.015, 15.284, 5.5], [1.015, 3.944, 5.5], [1.015, 9.614, 5.5], [1.73, 12.449, 5.5], [1.73, 1.109, 5.5], [1.73, 6.779, 5.5], [5.388, 5.075, 21.805], [7.93, 4.898, 22.353], [6.856, 7.331, 22.3], [5.712, 9.718, 22.336], [9.534, 7.334, 22.32], [8.392, 9.687, 22.183], [7.274, 12.21, 22.314], [6.017, 14.784, 22.381], [10.145, 12.062, 21.975], [8.557, 14.467, 21.853], [7.664, 17.196, 22.301], [6.213, 19.621, 22.399], [10.656, 17.124, 21.787], [8.802, 19.574, 21.76], [6.702, 4.076, 24.472], [9.523, 3.965, 24.16], [8.269, 6.444, 24.44], [7.092, 8.908, 24.403], [5.486, 6.413, 24.324], [9.811, 8.87, 24.397], [8.659, 11.313, 24.284], [7.458, 13.776, 24.398], [5.885, 11.34, 24.402], [10.11, 13.664, 24.241], [9.086, 16.107, 24.131], [7.842, 18.641, 24.394], [6.322, 16.249, 24.441], [10.456, 18.497, 24.304], [5.337, 4.844, 26.591], [8.086, 4.844, 26.591], [6.908, 7.274, 26.591], [5.73, 9.704, 26.591], [9.656, 7.274, 26.591], [8.478, 9.704, 26.591], [7.3, 12.134, 26.591], [6.122, 14.565, 26.591], [10.049, 12.134, 26.591], [8.871, 14.565, 26.591], [7.693, 16.995, 26.591], [6.515, 19.425, 26.591], [10.442, 16.995, 26.591], [9.264, 19.425, 26.591], [6.646, 4.034, 28.816], [9.394, 4.034, 28.816], [8.216, 6.464, 28.816], [7.038, 8.894, 28.816], [5.468, 6.464, 28.816], [9.787, 8.894, 28.816], [8.609, 11.324, 28.816], [7.431, 13.755, 28.816], [5.86, 11.324, 28.816], [10.18, 13.755, 28.816], [9.002, 16.185, 28.816], [7.824, 18.615, 28.816], [6.253, 16.185, 28.816], [10.573, 18.615, 28.816]]}, "structure_relaxed_by_DFT": {"cell_angstrom": [[5.498, 0.0, 0.0], [0.0, 17.011, 0.0], [0.0, 0.0, 34.316]], "elements": ["Ca", "Ca", "Ca", "Ca", "Ca", "Ca", "O", "O", "O", "O", "O", "O", "O", "O", "O", "O", "O", "O", "Sn", "Sn", "Sn", "Sn", "Sn", "Sn", "O", "O", "O", "O", "O", "O", "Ca", "Ca", "Ca", "Ca", "Ca", "Ca", "O", "O", "O", "O", "O", "O", "O", "O", "O", "O", "O", "O", "Sn", "Sn", "Sn", "Sn", "Sn", "Sn", "O", "O", "O", "O", "O", "O", "Ca", "Ca", "Ca", "Ca", "Ca", "Ca", "O", "O", "O", "O", "O", "O", "O", "O", "O", "O", "O", "O", "Sn", "Sn", "Sn", "Sn", "Sn", "Sn", "O", "O", "O", "O", "O", "O", "Ca", "Ca", "Ca", "Ca", "Ca", "Ca", "O", "O", "O", "O", "O", "O", "O", "O", "O", "O", "O", "O", "Sn", "Sn", "Sn", "Sn", "Sn", "Sn", "O", "O", "O", "O", "O", "O", "Re", "Re", "Re", "Re", "Re", "Re", "Re", "Re", "Re", "Re", "Re", "Re", "Re", "Re", "Re", "Re", "Re", "Re", "Re", "Re", "Re", "Re", "Re", "Re", "Re", "Re", "Re", "Re", "Re", "Re", "Re", "Re", "Re", "Re", "Re", "Re", "Re", "Re", "Re", "Re", "Re", "Re", "Re", "Re", "Re", "Re", "Re", "Re", "Re", "Re", "Re", "Re", "Re", "Re", "Re", "Re"], "positions_angstrom": [[2.788, 16.799, 19.424], [2.785, 5.235, 19.477], [2.788, 11.027, 19.465], [5.478, 13.896, 19.516], [5.501, 2.503, 19.45], [5.467, 8.128, 19.49], [3.279, 14.522, 19.74], [3.286, 2.868, 19.684], [3.297, 8.757, 19.69], [4.922, 11.69, 19.692], [4.996, 0.229, 19.717], [5.018, 5.62, 19.748], [1.661, 12.521, 18.148], [1.627, 1.143, 18.05], [1.643, 6.798, 18.184], [1.095, 15.336, 18.126], [1.145, 3.955, 18.084], [1.046, 9.654, 18.133], [2.741, 14.192, 17.718], [2.772, 2.787, 17.688], [2.735, 8.501, 17.752], [0.002, 16.988, 17.689], [0.032, 5.618, 17.713], [-0.019, 11.368, 17.75], [3.797, 15.915, 17.309], [3.844, 4.512, 17.303], [3.807, 10.233, 17.279], [4.424, 13.107, 17.295], [4.438, 1.68, 17.252], [4.427, 7.334, 17.365], [2.808, 11.652, 15.711], [2.807, 0.293, 15.675], [2.836, 5.967, 15.725], [5.434, 14.463, 15.685], [5.451, 3.125, 15.684], [5.422, 8.823, 15.764], [2.189, 13.971, 15.741], [2.203, 2.606, 15.72], [2.19, 8.27, 15.773], [0.559, 16.765, 15.722], [0.578, 5.443, 15.741], [0.549, 11.149, 15.764], [4.403, 13.021, 14.196], [4.419, 1.685, 14.184], [4.413, 7.356, 14.232], [3.838, 15.856, 14.193], [3.846, 4.521, 14.206], [3.833, 10.19, 14.211], [-0.002, -0.012, 13.753], [0.002, 5.67, 13.766], [-0.006, 11.33, 13.771], [2.75, 14.167, 13.759], [2.759, 2.83, 13.754], [2.754, 8.498, 13.777], [1.076, 15.293, 13.354], [1.078, 3.957, 13.364], [1.074, 9.622, 13.382], [1.67, 12.459, 13.37], [1.68, 1.116, 13.365], [1.68, 6.792, 13.367], [2.671, 16.704, 11.799], [2.671, 5.364, 11.799], [2.671, 11.034, 11.799], [0.078, 13.869, 11.799], [0.078, 2.528, 11.799], [0.078, 8.199, 11.799], [3.321, 14.394, 11.799], [3.321, 3.053, 11.799], [3.321, 8.724, 11.799], [4.925, 11.559, 11.799], [4.925, 0.218, 11.799], [4.925, 5.888, 11.799], [1.653, 12.484, 10.271], [1.653, 1.143, 10.271], [1.653, 6.813, 10.271], [1.094, 15.319, 10.271], [1.094, 3.978, 10.271], [1.094, 9.648, 10.271], [2.748, 14.166, 9.84], [2.748, 2.826, 9.84], [2.748, 8.496, 9.84], [5.497, 17.002, 9.84], [5.497, 5.661, 9.84], [5.497, 11.331, 9.84], [3.848, 15.848, 9.361], [3.848, 4.507, 9.361], [3.848, 10.178, 9.361], [4.397, 13.013, 9.36], [4.397, 1.672, 9.36], [4.397, 7.342, 9.36], [2.863, 11.629, 7.794], [2.863, 0.289, 7.794], [2.863, 5.959, 7.794], [5.381, 14.465, 7.794], [5.381, 3.124, 7.794], [5.381, 8.794, 7.794], [2.163, 13.961, 7.878], [2.163, 2.62, 7.878], [2.163, 8.29, 7.878], [0.584, 16.796, 7.878], [0.584, 5.455, 7.878], [0.584, 11.125, 7.878], [4.324, 12.947, 6.255], [4.324, 1.606, 6.255], [4.324, 7.276, 6.255], [3.92, 15.782, 6.255], [3.92, 4.441, 6.255], [3.92, 10.112, 6.255], [0.097, 0.029, 5.933], [0.097, 5.699, 5.933], [0.097, 11.37, 5.933], [2.649, 14.205, 5.933], [2.649, 2.864, 5.933], [2.649, 8.534, 5.933], [1.015, 15.284, 5.5], [1.015, 3.944, 5.5], [1.015, 9.614, 5.5], [1.73, 12.449, 5.5], [1.73, 1.109, 5.5], [1.73, 6.779, 5.5], [5.283, 5.068, 21.802], [8.024, 5.024, 22.304], [6.87, 7.419, 22.227], [5.675, 9.83, 22.224], [9.579, 7.42, 22.252], [8.403, 9.778, 22.19], [7.171, 12.254, 22.226], [5.969, 14.813, 22.297], [9.998, 12.221, 22.143], [8.577, 14.643, 21.81], [7.611, 17.121, 22.266], [6.359, 19.745, 22.278], [10.431, 17.197, 21.865], [8.971, 19.534, 21.967], [6.614, 4.182, 24.322], [9.427, 4.097, 24.192], [8.25, 6.579, 24.343], [7.02, 9.028, 24.291], [5.477, 6.556, 24.226], [9.777, 9.015, 24.298], [8.544, 11.419, 24.245], [7.374, 13.874, 24.276], [5.789, 11.456, 24.293], [10.044, 13.833, 24.21], [9.001, 16.251, 24.159], [7.838, 18.751, 24.312], [6.223, 16.342, 24.335], [10.508, 18.669, 24.189], [5.237, 4.985, 26.522], [7.985, 4.985, 26.522], [6.807, 7.415, 26.522], [5.629, 9.845, 26.522], [9.556, 7.415, 26.522], [8.378, 9.845, 26.522], [7.2, 12.275, 26.522], [6.022, 14.705, 26.522], [9.949, 12.275, 26.522], [8.771, 14.705, 26.522], [7.593, 17.136, 26.522], [6.415, 19.566, 26.522], [10.342, 17.136, 26.522], [9.164, 19.566, 26.522], [6.546, 4.175, 28.748], [9.294, 4.175, 28.748], [8.116, 6.605, 28.748], [6.938, 9.035, 28.748], [5.368, 6.605, 28.748], [9.687, 9.035, 28.748], [8.509, 11.465, 28.748], [7.331, 13.895, 28.748], [5.76, 11.465, 28.748], [10.08, 13.895, 28.748], [8.902, 16.326, 28.748], [7.724, 18.756, 28.748], [6.153, 16.326, 28.748], [10.472, 18.756, 28.748]]}, "run_times": ["search of a film's placings with PET-MAD (176 atoms): 132 s on 16 vCPUs (AMD EPYC).", "r²SCAN+rVV10 relaxation of a slab, 5 runs (56 to 176 atoms): 40 to 2,240 s each on 16 vCPUs (AMD EPYC, Intel Xeon).", "r²SCAN+rVV10 levels of a slab (176 atoms): 348 s on 16 vCPUs (AMD EPYC)."]}